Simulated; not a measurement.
{"formula": "CsCoCl3·2H2O", "space_group": "Pcca", "property": "effective masses", "method": {"name": "r²SCAN+U without spin–orbit coupling or phonons, as the bare bands' conductivity masses, averaged over each edge's carriers at 300 K", "program": "The DFT code and BoltzTraP2 26.3.1"}, "notes": ["A carrier's mass is the harmonic mean over directions.", "The distance to the next band is the least at one k-point, among the states within 0.1 eV of the edge.", "The moments are held in their order, which a real crystal may have lost at 300 K. Another order, even of nearly the same energy, can halve or double a heavy mass.", "Values are capped at 50 mₑ. A heavier mass is only rough, and the interpolation's noise can make it far too light.", "These masses can depend strongly on the U, and with the same U two codes differed by a quarter in one of our tests. Real carriers in such a crystal may hop as small polarons, which are left out.", "Coordinates of k are in the reciprocal axes of the conventional cell.", "The remaining notes are on the crystal's structure and ground state.", "In our tests on five chlorides and bromides, the gap in r²SCAN with a U was up to 1.5 eV too narrow.", "r²SCAN+U can choose the wrong magnetic order, or give one to a crystal that really has none."], "caution": "Some of these results are doubtful; see the notes after them.", "values": {"electron_mass_mₑ": "over 50", "electron_masses_by_direction_mₑ": {"along c": "over 50", "along b": "over 50", "along a": "over 50"}, "electron_density_of_states_mass_mₑ": 20, "effective_density_of_conduction_states_at_300_K_per_cm3": 2.2e+21, "conduction_bottom_at": "Γ", "distance_to_the_next_conduction_band_of_its_spin_eV": 0.0, "hole_mass_mₑ": 6.1, "hole_masses_by_direction_mₑ": {"along a": 2.7, "along c": 14, "along b": 21}, "hole_density_of_states_mass_mₑ": 7.0, "effective_density_of_valence_states_at_300_K_per_cm3": 4.6e+20, "valence_top_at": "zone-boundary point k = (0, 0.5, 0)", "distance_to_the_next_valence_band_of_its_spin_eV": 0.0}, "structure": {"cell": {"a": 8.841, "b": 7.208, "c": 11.461}, "sites": [["Cs", "4d", 0.25, 0, 0.1476], ["Co", "4c", 0, 0.4779, 0.25], ["O", "8f", 0.0653, 0.3097, 0.8652], ["H", "8f", 0.0201, 0.3162, 0.9429], ["H", "8f", 0.1748, 0.3025, 0.8777], ["Cl", "4e", 0.25, 0.5, 0.1521], ["Cl", "8f", 0.0868, 0.241, 0.389]], "relaxed_in": "r²SCAN+U (U = 2.3 eV on Co)", "starting_structure": "a calculated one from the Materials Cloud three-dimensional crystals database, as copied in the data set Massive Atomic Diversity"}, "ground_state": {"method": "r²SCAN+U", "program": "dft", "energy_above_hull_meV_per_atom": 0, "magnetic_order": "antiferromagnetic"}, "notes_on_the_results": {"notes": ["Electrons, whose edge lies at Γ: 100 mₑ along c, 120 along b and 140 along a, with a harmonic mean of 120. Their density-of-states mass, with all bands and valleys, is 19.7 mₑ. At the edge's own wavevector, the next band of its spin lies 0.03 eV higher. Among the states within 0.1 eV of the edge, that vertical distance falls to zero."], "on_the_method": {"known_error": "We have no test on magnets or on bands as narrow as its electrons' and holes', whose masses depend strongly on the functional and the U, and whose real carriers often hop as small polarons."}}, "run_times": {"this_property": ["r²SCAN+U single point with band energies, 5 runs (44 atoms, 72 k-points, spin-polarised): from 77 s (bands at 20 k-points) to 7.3 min (bands at 320 k-points) on 16 vCPUs (AMD EPYC), summing to 20 min.", "BoltzTraP2, band interpolation and Boltzmann transport (44 atoms, 20 bands, 199 irreducible k-points): 4 s on 4 vCPUs (Intel Xeon).", "Together these used 5.4 vCPU-hours."]}}